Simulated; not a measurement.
{"formula": "La3Au3Sb4", "space_group": "I-43d", "property": "refractive index and optical absorption", "method": {"name": "r²SCAN+rVV10 by independent particles, moved to HSE06's gap, without excitons, local fields, phonons or spin–orbit coupling", "program": "dft", "known_error": "In our tests on 54 crystals with direct gaps over 1.2 eV, it missed the refractive index measured below the gap by 3% on average, while Abbe numbers were about a quarter too high, and absorption near the edge was often only half the measured."}, "notes": ["If p, d or f levels of Au and Sb form a band edge, spin–orbit coupling mixes them, which can brighten a weak or forbidden transition, though not one that parity forbids. r²SCAN+rVV10 misplaces the f levels of La, so the transitions from or to them are unreliable.", "The remaining notes are on the crystal's structure and ground state.", "Without spin–orbit coupling, a narrow gap in r²SCAN+rVV10 of a compound of Sb, Te, Hg or Tl can be too wide as well as too narrow.", "With spin–orbit coupling a gap in r²SCAN+rVV10 is usually too narrow, so it needn't be nearer the real one than the gap without."], "caution": "Some of these results are doubtful; see the notes after them.", "values": {"refractive_index_at_long_wavelengths": 4.57, "electronic_permittivity": 20.9, "refractive_index_at_589_nm": 4.59, "abbe_number": null, "onset_of_direct_absorption_at_1_per_μm_eV": 1.14, "onset_above_band_gap_eV": 0.24, "onset_of_direct_absorption_at_10_per_μm_eV": 1.47, "direct_absorption_at_589_nm_per_μm": 64, "efficiency_of_an_ideal_solar_cell_0.5_μm_thick_by_direct_absorption_percent": 24.2}, "structure": {"cell": {"a": 10.158}, "sites": [["La", "12a", 0.375, 0, 0.25], ["Au", "12b", 0.875, 0, 0.25], ["Sb", "16c", 0.0846, 0.0846, 0.0846]], "relaxed_in": "r²SCAN+rVV10", "starting_structure": "a calculated one from the Materials Project"}, "ground_state": {"method": "r²SCAN+rVV10", "program": "dft", "energy_above_hull_meV_per_atom": 0, "magnetic_order": "none"}, "notes_on_the_results": {"notes": ["Every transition is moved up by 0.20 eV, which makes the least direct gap 1.04 eV, as in HSE06. The band gap in HSE06 is 0.91 eV, and without phonons nothing is absorbed between the two.", "The transition across r²SCAN+rVV10's least direct gap, at Γ, is weak: its Kane energy 2|p|²/m is 0.19 eV, as a mean over polarisations. Several states lie at each end, and the Kane energy is summed over those at one end. The first transition at that point whose mean Kane energy is 1 eV or more lies 0.42 eV higher.", "Up to 8 eV, the mean ε₂, smoothed, has peaks of 35 at 1.9 eV and 5.7 at 6.9 eV.", "Light of 589 nm lies above the direct gap, so the index there is the real part of a complex one, which we haven't tested and which can change fast with the wavelength. The index doesn't rise from 656 nm to 486, where it is 6.17 and 3.93, so it has no Abbe number.", "Sunlight (AM1.5G) offers 52.1 mA/cm² above the band gap of 0.91 eV, of which a film 500 nm thick on a mirror, with no reflection at its front, absorbs 42.6 by direct transitions. With only the radiative loss of a perfect absorber with that gap, a film's efficiency would be 24.2%.", "Spin–orbit coupling, which is left out, narrows the least direct gap by 0.13 eV, and may move the onsets by as much.", "The onsets share the error of HSE06's gap. In our tests on 27 semiconductors to which it gave under 1 eV, HSE06 missed the measured gap by 0.2 eV on average.", "The remaining notes are on the crystal's structure and ground state.", "The ground state's band edges weren't searched for again with spin–orbit coupling, so its gap with that may be too wide."]}, "run_times": {"this_property": ["HSE06 single point with band energies (20 atoms, 3×3×3 k-mesh, bands at 3 k-points): 70 s on 16 vCPUs (AMD EPYC).", "r²SCAN+rVV10 single point with independent-particle optics (20 atoms, 4×4×4 k-mesh, 167 empty bands): 4.5 min on 16 vCPUs (AMD EPYC).", "r²SCAN+rVV10 single point with independent-particle optics (20 atoms, 4×4×4 k-mesh, 1 k-point for the optics, 103 empty bands): 64 s on 4 vCPUs (AMD EPYC).", "Together these used 95 vCPU-minutes."]}}